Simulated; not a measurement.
{"formula": "Ca2Pt2Cd", "space_group": "Immm", "property": "electron–phonon coupling and superconductivity", "method": {"name": "Harmonic phonons and their coupling to the electrons by linear response in r²SCAN, without spin–orbit coupling, and then the isotropic Eliashberg equations, with an assumed μ* of 0.13, the conventional value (arXiv:cond-mat/9604124), which we take at the phonons' root mean square energy", "program": "dft", "known_error": "In our tests on 39 superconductors it gave 0.3 to 5.5 times the measured transition temperature, and typically 1.3 times, on 20 its λ was typically 1.5 times the value inferred from experiment, and a few metals that hardly superconduct, or don't, got transitions of up to 12 K."}, "notes": ["The mesh of phonons stands for a supercell 12 Å wide. The electrons' smearing of 0.4 eV, with which the phonons were calculated, can hide a weak charge-density wave. For the sums over the Fermi surface, the phonons and their coupling were interpolated onto a much denser mesh.", "With an eighth of the points on the mesh for the Fermi surface, λ comes out within 1%. The full mesh's density of states is within 3% of the converged one. The phonons' own mesh wasn't refined. At q = (0, 0.5, 0.5) and q = (0.5, 0, 0.5) in the reciprocal axes of the cell that is given, where a distortion would double the primitive cell, the phonons are merely interpolated, so an instability there could be missed.", "Spin–orbit coupling is left out, which may matter with Pt.", "A transition temperature of zero means that none was found down to 0.1 K."], "values": {"electron_phonon_coupling_lambda": 0.25, "lambda_by_the_element_that_moves": {"Ca": 0.06, "Pt": 0.13, "Cd": 0.06}, "three_lowest_branches_share_of_lambda_percent": 35, "most_strongly_coupled_share_of_the_zone_that_gives_half_of_lambda_percent": 42, "superconducting_temperature_K": 0.0, "superconducting_temperature_at_other_mu_star_K": {"0.10": 0, "0.16": 0}, "superconducting_temperature_anisotropic_K": 0.0, "sommerfeld_coefficient_with_phonon_enhancement_mJ_per_K2_per_mol_of_formula_units": 5.9, "states_of_both_spins_at_fermi_level_per_eV_per_atom": 0.4, "plasma_energy_eV": 5.1, "root_mean_square_fermi_speed_1e6_m_per_s": 0.74, "coupling_weighted_logarithmic_mean_phonon_energy_meV": 11, "coupling_weighted_root_mean_square_phonon_energy_meV": 14, "lambda_times_mean_square_phonon_energy_meV2": 46, "phonon_energy_below_which_half_of_lambda_lies_meV": 10, "highest_phonon_energy_meV": 29}, "structure": {"cell": {"a": 4.442, "b": 5.88, "c": 8.524}, "sites": [["Ca", "4i", 0, 0, 0.2987], ["Pt", "4g", 0, 0.2745, 0], ["Cd", "2b", 0, 0.5, 0.5]], "relaxed_in": "r²SCAN", "starting_structure": "a calculated one from the Materials Project"}, "ground_state": {"method": "r²SCAN", "program": "dft", "energy_above_hull_meV_per_atom": 0, "magnetic_order": "none"}, "run_times": {"this_property": ["r²SCAN single point, 2 runs (5 atoms): 9 s (75 k-points) and 24 s (864 k-points) on 4 vCPUs.", "r²SCAN relaxation (5 atoms, 432 k-points, 2 steps): 24 s on 4 vCPUs (AMD EPYC).", "r²SCAN DFPT electron–phonon coupling with its ground state, Boltzmann resistivity and Eliashberg equations (5 atoms, 432 k-points, 16-point q-mesh, 8,192-point fine k- and q-mesh): 69 min on 60 vCPUs (Intel Xeon).", "Together these used 69 vCPU-hours."]}}